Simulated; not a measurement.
{"formula": "Cs8P2S", "space_group": "Immm", "property": "spin–orbit splittings at the band edges", "method": {"name": "r²SCAN with spin–orbit coupling", "program": "dft", "known_error": "In our tests on 11 semiconductors with no atom heavier than tellurium, r²SCAN's split-off energies were typically 5% under the measured ones (in Carrier and Wei, arXiv:cond-mat/0403409), while its gaps are usually too narrow, and its spin splittings have had only one test against measurement (Sakano et al., arXiv:1205.3005)."}, "notes": ["The bands, and so the gap, were made self-consistent with spin–orbit coupling, with no atom moved.", "The crystal has an inversion, which with time reversal keeps every level twofold, so no band's spins are split.", "Coordinates of k are in the reciprocal axes of the conventional cell."], "caution": "The crystal's structure or ground state is in some doubt; see the notes after the results.", "structure": {"cell": {"a": 5.931, "b": 8.392, "c": 17.95}, "sites": [["Cs", "4g", 0, 0.2655, 0], ["Cs", "4i", 0, 0, 0.1845], ["Cs", "8l", 0, 0.2353, 0.3539], ["P", "4j", 0.5, 0, 0.3187], ["S", "2b", 0, 0.5, 0.5]], "relaxed_in": "r²SCAN+rVV10", "starting_structure": "a guess, made by putting other elements into a known structure and scaling its cell"}, "values": {"r²SCAN_gap_without_the_coupling_eV": 0.8, "r²SCAN_gap_with_the_coupling_eV": 0.8, "valence_top_at": "near k = (0.42, 0, 0.92)", "conduction_bottom_at": "Γ", "valence_spin_splitting_meV": 0, "valence_spin_splitting_coefficient_α_eV_Å": 0, "conduction_spin_splitting_meV": 0, "conduction_spin_splitting_coefficient_α_eV_Å": 0}, "ground_state": {"method": "r²SCAN+rVV10", "program": "dft", "energy_above_hull_meV_per_atom": 11, "magnetic_order": "none"}, "notes_on_the_results": {"notes": ["Without the coupling, neither edge is a threefold level that lies clear of the other bands, so no split-off energy is given.", "The remaining notes are on the crystal's structure and ground state.", "At its size, the gap in r²SCAN+rVV10 is typically 20 to 40% too narrow, by our tests, and can be under half the real one."]}, "run_times": {"this_property": ["r²SCAN single point, 2 runs (11 atoms): 8 s (24 k-points) and 18 s (120 k-points) on 4 vCPUs (Intel Xeon).", "r²SCAN single point with band energies (11 atoms, 48 k-points, bands at 79 k-points): 11 s on 16 vCPUs (Intel Xeon).", "r²SCAN single point with band energies, 2 runs (11 atoms, 48 k-points): 12 s (bands at 10 k-points) and 16 s (bands at 14 k-points) on 4 vCPUs (Intel Xeon).", "r²SCAN+SOC single point with band energies (11 atoms, 48 k-points, with a search for the band edges over many further k-points): 21 s on 16 vCPUs (Intel Xeon).", "Together these used 12 vCPU-minutes."]}}